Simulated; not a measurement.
{"formula": "MgSiAs2", "space_group": "I-42d", "property": "point defect", "of": {"defect": "Li on Mg's site"}, "method": {"name": "HSE06 supercell at one k-point, with the atoms held where r²SCAN left them after a search in PBEsol, and corrected for its size", "program": "VASP 6.6.1, with our DFT code for the band gap and the permittivities, and pydefect 0.10.1 for the correction", "known_error": "Only two deep acceptors' levels were checked, which were 0.06 and 0.13 eV deeper than measured."}, "notes": ["Charges from +1 to −1 were calculated, in a supercell of 48 atoms whose images lie 10.8 Å apart. There, at one k-point, VASP relaxed six defect structures with PBEsol, and then, with r²SCAN, the best at each charge that the defect held. A relaxation stops, often at its first step in the second functional, once it is predicted to gain under 4 meV more in the first or 8 meV in the second, and that gain is counted. One that runs out of steps may have up to 50 meV left. The size correction (after Kumagai and Oba) uses a static permittivity of 10.7 to 11.0 by axis.", "Only the nearest neighbours are listed, so longer bonds may be left out.", "The remaining notes are on the crystal's structure and ground state.", "The gap in r²SCAN is typically 20 to 30% too narrow, by our tests."], "caution": "Some of these results are doubtful; see the notes after them.", "values": {"host_band_gap_eV": 1.81, "stable_charges": [0, -1], "transition_levels": [{"charges": "0/-1", "above_valence_band_eV": null, "below_conduction_band_eV": null}]}, "structure": {"cell": {"a": 5.917, "c": 10.686}, "sites": [["Mg", "4a", 0, 0, 0], ["Si", "4b", 0, 0, 0.5], ["As", "8d", 0.2865, 0.25, 0.125]], "relaxed_in": "r²SCAN", "starting_structure": "a calculated one from the Materials Project"}, "ground_state": {"method": "r²SCAN", "program": "our DFT code", "energy_above_hull_meV_per_atom": 0, "magnetic_order": "none"}, "notes_on_the_results": {"notes": ["VASP then ran HSE06 on three of the defect's structures and on the perfect cell, with the atoms held. Those are the states that were stable in r²SCAN or might become so, and the hybrid hasn't tested any other charge. The valence-band top is the perfect cell's highest level, moved by r²SCAN's step from its k-point to the true top, and the gap of 1.8 eV is HSE06's by our DFT code.", "A carrier that is widely spread in r²SCAN isn't shown to be localised in the hybrid. In so small a cell its exchange with itself and the size correction then make its level too deep, so that isn't settled. In our tests such acceptors came out 0.15 to 0.35 eV deeper than measured.", "As the Fermi level rises through the gap, the defect's charge goes from 0 to −1. (0/−1) isn't settled, and came out 0.19 eV above the valence-band top and 1.62 eV below the conduction-band bottom. No positive state was found to be stable in the gap (though the crossing (+1/0) lies only 0.25 eV inside the valence band).", "Counting from the valence-band top, the study from r²SCAN's energies, in the same gap, has (0/−1) shallow, about 0.04 eV from its own band's edge by a hydrogen-like model.", "At a charge of −1, it has 4 As at 2.52 Å, where Mg had 4 As at 2.62 Å. At a charge of 0, with one unpaired electron and 51% of the atoms' spin on three As, it has 4 As at 2.53 to 2.58 Å, where Mg had 4 As at 2.62 Å."]}, "run_times": {"this_property": ["Our DFT code, r²SCAN single point (8 atoms, 75 k-points): 7 s on 4 vCPUs (Intel Xeon).", "Our DFT code, HSE06 single point with band energies (8 atoms, 75 k-points, bands at 3 k-points): 53 s on 16 vCPUs (Intel Xeon).", "Our DFT code, r²SCAN single point with band energies (8 atoms, 5×5×5 k-mesh, bands at 4 k-points): 11 s on 4 vCPUs (Intel Xeon).", "Our DFT code, r²SCAN DFPT Γ-point phonons, permittivity and Born charges with their ground state (8 atoms, 75 k-points, 144-point k-mesh for the field's response in a reduced basis): 3.8 min on 16 vCPUs (Intel Xeon).", "pydefect, finite-size charge corrections, 9 runs: 2 to 3 s each on 4 vCPUs (AMD EPYC), summing to 25 s.", "Its runs, timed or not, include those on the perfect crystal, and the semilocal search for the defect's structures."]}}